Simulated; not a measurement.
{"formula": "SiC", "crystal": "4H-SiC", "space_group": "P6_3mc", "property": "how much a point defect lowers the lattice thermal conductivity", "of": {"defect": "Rh on Si's site", "site": "2b (0.3333, 0.6667, 0.25)", "charge": 1, "unpaired_electrons": 0, "guest's_distance_from_that_site_in_r²SCAN_Å": 0.02, "masses_amu": {"Rh": 102.9, "Si": 28.1}, "1e20_per_cm3_as_percent_of_the_atoms": 0.1}, "series": ["Defects on Si's site in 4H-SiC, at a charge of +1, as scatterers of heat", "Rh on Si's site in 4H-SiC, at each charge, as a scatterer of heat", "Rh on Si's site in different crystals, at a charge of +1, as a scatterer of heat"], "method": {"programs": "VASP 6.6.1 for the forces, phono3py 4.13 for three-phonon scattering and the Boltzmann equation, FourPhonon 1.3 for four-phonon scattering, and our own scripts for the sum over the three lowest branches, isotope scattering (by Tamura's formula), relaxations, force constants and T-matrix", "steps": ["The defect's spin and starting structure were taken from a separate search of ours in VASP, among several structures. By that search's energies in r²SCAN, set against HSE06's band edges, this is its stable charge for Fermi levels from 0 to 1.76 eV above the valence-band top, in a gap of 3.14 eV.", "It was relaxed in r²SCAN in supercells of 72 and 256 sites, and from r²SCAN's structure in HSE06 and in PBEsol in 72, each at that method's own lattice constants, in a uniform background charge. Since one k-point can distort a defect in the small supercell, r²SCAN relaxed it there with 3 symmetric ones, and the force that one alone then leaves was taken out of the other two methods' relaxations. Its distances and stretching constants are given for the large supercell in r²SCAN, and for the small one in the other two.", "In each of those, force constants were calculated for the guest and its first neighbours, and for any far-moved or spin-bearing atoms and their neighbours, by moves of ±0.02 Å, with symmetry used for equivalent atoms. In r²SCAN's small supercell that was done for the nearest 17 atoms, out to about the second neighbours, and every method takes the outer ones' part from there. HSE06 and PBEsol take the change from the small supercell to the large one from r²SCAN. Further out, to about 8 Å, the change in the force constants comes from the defect's strain and the pure crystal's third-order constants.", "Each phonon's rate of scattering is the T-matrix's, which holds to all orders for one defect in an endless crystal (after Mingo and others, 2010). It's averaged over the defect's orientations, multiplied by the concentration, and added to the phonon's other rates. A rate that is given for a frequency is a weighted mean over the phonons within about 12% of it, each scaled to it as the fourth power (or within about 20% and as the square, for the pure crystal's). So near a sharp resonance it can be far from the rate at that very frequency. Mass and bonds interfere, so their separate parts don't add up to the whole. A resonance here is a frequency at which one scattering channel's phase shift rises through an odd multiple of π/2, where that channel scatters as strongly as it can. It may be sharp or very broad, and is counted only if the shift goes on by at least 0.1π before it falls back. The shifts are found with the crystal's spectrum smoothed over about 0.2% of its highest frequency, so a resonance that needs a sharper feature of that spectrum, such as a flat band's edge, isn't counted. In 200 tests on coarser grids of frequencies and wavevectors, 96% gave the same result within 3%. In the others the lowest resonance moved by up to 60%, or was found on only one grid.", "The pure crystal was relaxed in each method, at 0 K and with no thermal expansion. HSE06's was relaxed in r²SCAN with the hybrid's change in the forces and stress added, as found in a supercell of 72 atoms.", "Its harmonic force constants come from moving each atom by ±0.02 Å, in r²SCAN in a supercell of 256 atoms. HSE06's and PBEsol's are those, plus the method's own difference from r²SCAN in 72 atoms. Each supercell has one k-point, away from Γ, and a cutoff of 420 eV. The dipoles' long-range part has VASP's Born charges in PBEsol, and the electronic permittivity in r²SCAN from our DFT code. It's multiplied by 1.02 in HSE06 and 0.92 in PBEsol, as fitted to their distant force constants.", "Its third- and fourth-order constants were fitted to the forces in small, randomly shaken supercells, in r²SCAN and in PBEsol. HSE06 has no fit of its own. It takes r²SCAN's, with the third order multiplied by 1.03, the ratio of the two methods' cubic forces in one shaken supercell.", "The conductivity is the lattice's alone, with three-phonon, four-phonon and natural isotope scattering, and is a mean over directions unless one is named. Relaxation times were summed over a mesh of 3,703 wavevectors, except in the three lowest branches, which our own script summed over 6,000 distinct ones that crowd towards Γ. There the three- and four-phonon rates are interpolated, with the three-phonon ones near Γ calculated on meshes two and four times as fine. For longer waves than were calculated, both are taken to fall as the square of the frequency. What the full solution of the Boltzmann equation adds to the relaxation times' result was taken from a mesh of 1,125 wavevectors, and the tunnelling between branches was added."], "known_error": "This method missed our pass mark against measurements at 300 K. For 11 impurities that give few free carriers, r²SCAN's added thermal resistivity is typically off by a factor of 1.6, either way, where the mark was 1.5. The worst three are off by 2.5 to 3, and the conductivity itself typically by 22%. Of 21 pairs of their samples that differ clearly, 15 are in the right order. A twelfth impurity gave no result. It's much worse for dopants that give free carriers. For five in Si, 3C-SiC and GaN, the measured added resistivity is typically four times r²SCAN's, and can be far more, probably because the carriers' own scattering is left out. So these values aren't those of a crystal with that many free carriers. The change in the force constants is cut off beyond the nearest atoms, in every method alike. Against r²SCAN's own forces for a frozen sound wave, on ten dopants, that put the bonds' part of the scattering off by about 10% in the middle of the acoustic band, and by a typical factor of 1.5 (2.7 at worst) at the lowest frequencies tested, either way. Against published calculations of 12 defects, r²SCAN's added resistivity is within 40% for nine. For three shallow dopants it's about two to four times smaller than theirs, which we haven't explained."}, "results": {"r²SCAN": {"mean_conductivity_at_300_K_without_free_carriers_W_per_m_K": {"pure": 412, "1e17 per cm³": 408, "1e18 per cm³": 382, "1e19 per cm³": 302, "1e20 per cm³": 162, "1e21 per cm³": 52.9}, "defects_per_cm3_that_lower_it_by": {"a tenth": 1.6e+18, "half": 5.1e+19}, "with_1e20_defects_per_cm3": {"fall_at_300_K_percent": 61, "added_thermal_resistivity_at_300_K_m_K_per_kW": 3.8, "conductivity_at_300_K_with_part_of_the_scattering_W_per_m_K": {"the change of mass alone": 171, "the change of the bonds alone": 285}, "other_conductivities_W_per_m_K": {"across c, at 300 K": {"pure": 438, "with_defects": 167}, "along c, at 300 K": {"pure": 360, "with_defects": 152}, "at 200 K": {"pure": 898, "with_defects": 248}, "at 400 K": {"pure": 260, "with_defects": 123}, "at 600 K": {"pure": 150, "with_defects": 86.2}, "with boundaries that limit free paths to 20 nm, at 300 K": {"pure": 32.1, "with_defects": 25.4}, "with boundaries that limit free paths to 100 nm, at 300 K": {"pure": 93.8, "with_defects": 54.2}, "with boundaries that limit free paths to 1000 nm, at 300 K": {"pure": 233, "with_defects": 88.9}}, "below_which_half_of_the_heat_is_carried_by_relaxation_times_at_300_K": {"frequency_THz": {"pure": 5.1}, "free_path_nm": {"pure": 700}}, "mean_scattering_rates_of_phonons_at_300_K_per_ns": {"2 THz": {"by_the_defects": 0.87, "by_their_mass_alone": 0.63, "by_their_bonds_alone": 0.063, "in_the_pure_crystal": 1.9}, "3 THz": {"by_the_defects": 9.5, "by_their_mass_alone": 4.5, "by_their_bonds_alone": 0.35, "in_the_pure_crystal": 6.6}, "4 THz": {"by_the_defects": 200, "by_their_mass_alone": 26, "by_their_bonds_alone": 1.3, "in_the_pure_crystal": 6.6}, "6 THz": {"by_the_defects": 110, "by_their_mass_alone": 360, "by_their_bonds_alone": 14, "in_the_pure_crystal": 22}, "8 THz": {"by_the_defects": 63, "by_their_mass_alone": 89, "by_their_bonds_alone": 120, "in_the_pure_crystal": 30}, "12 THz": {"by_the_defects": 82, "by_their_mass_alone": 63, "by_their_bonds_alone": 59, "in_the_pure_crystal": 100}}}, "lowest_resonance": {"frequency_THz": 4.5}, "the_guest's_neighbours": [{"to": "3 C", "distance_Å": 1.98, "stretching_constant_eV_per_Å2": 10.0}, {"to": "1 C", "distance_Å": 2.0, "stretching_constant_eV_per_Å2": 9.8}], "Si's_neighbours_in_the_pure_crystal": [{"to": "4 C", "distance_Å": 1.89, "stretching_constant_eV_per_Å2": 10.0}], "principal_stiffnesses_against_moving_that_atom_alone_eV_per_Å2": {"Rh": [20.0, 20.0, 20.1], "Si in the pure crystal": [25.7, 26.5, 26.5]}}, "HSE06": {"mean_conductivity_at_300_K_without_free_carriers_W_per_m_K": {"pure": 454, "1e17 per cm³": 448, "1e18 per cm³": 416, "1e19 per cm³": 324, "1e20 per cm³": 170, "1e21 per cm³": 55.3}, "defects_per_cm3_that_lower_it_by": {"a tenth": 1.3e+18, "half": 4.5e+19}, "with_1e20_defects_per_cm3": {"fall_at_300_K_percent": 62, "added_thermal_resistivity_at_300_K_m_K_per_kW": 3.7, "conductivity_at_300_K_with_part_of_the_scattering_W_per_m_K": {"the change of mass alone": 180, "the change of the bonds alone": 317}, "other_conductivities_W_per_m_K": {"across c, at 300 K": {"pure": 482, "with_defects": 175}, "along c, at 300 K": {"pure": 396, "with_defects": 160}, "at 200 K": {"pure": 973, "with_defects": 257}, "at 400 K": {"pure": 287, "with_defects": 131}, "at 600 K": {"pure": 165, "with_defects": 91.6}, "with boundaries that limit free paths to 20 nm, at 300 K": {"pure": 33.0, "with_defects": 26.1}, "with boundaries that limit free paths to 100 nm, at 300 K": {"pure": 98.2, "with_defects": 56.0}, "with boundaries that limit free paths to 1000 nm, at 300 K": {"pure": 251, "with_defects": 92.3}}, "below_which_half_of_the_heat_is_carried_by_relaxation_times_at_300_K": {"frequency_THz": {"pure": 5.1}, "free_path_nm": {"pure": 820}}, "mean_scattering_rates_of_phonons_at_300_K_per_ns": {"2 THz": {"by_the_defects": 0.85, "by_their_mass_alone": 0.63, "by_their_bonds_alone": 0.053, "in_the_pure_crystal": 1.8}, "3 THz": {"by_the_defects": 9.0, "by_their_mass_alone": 4.5, "by_their_bonds_alone": 0.29, "in_the_pure_crystal": 6.0}, "4 THz": {"by_the_defects": 170, "by_their_mass_alone": 26, "by_their_bonds_alone": 1.1, "in_the_pure_crystal": 5.9}, "6 THz": {"by_the_defects": 110, "by_their_mass_alone": 360, "by_their_bonds_alone": 11, "in_the_pure_crystal": 20}, "8 THz": {"by_the_defects": 64, "by_their_mass_alone": 88, "by_their_bonds_alone": 110, "in_the_pure_crystal": 30}, "12 THz": {"by_the_defects": 82, "by_their_mass_alone": 64, "by_their_bonds_alone": 56, "in_the_pure_crystal": 91}}}, "lowest_resonance": {"frequency_THz": 4.5}, "the_guest's_neighbours": [{"to": "3 C", "distance_Å": 1.96, "stretching_constant_eV_per_Å2": 10.7}, {"to": "1 C", "distance_Å": 1.99, "stretching_constant_eV_per_Å2": 10.5}], "Si's_neighbours_in_the_pure_crystal": [{"to": "4 C", "distance_Å": 1.88, "stretching_constant_eV_per_Å2": 10.5}], "principal_stiffnesses_against_moving_that_atom_alone_eV_per_Å2": {"Rh": [21.0, 21.0, 21.1], "Si in the pure crystal": [26.4, 27.1, 27.1]}}, "PBEsol": {"mean_conductivity_at_300_K_without_free_carriers_W_per_m_K": {"pure": 415, "1e17 per cm³": 409, "1e18 per cm³": 378, "1e19 per cm³": 292, "1e20 per cm³": 154, "1e21 per cm³": 50.8}, "defects_per_cm3_that_lower_it_by": {"a tenth": 1.2e+18, "half": 4.3e+19}, "with_1e20_defects_per_cm3": {"fall_at_300_K_percent": 63, "added_thermal_resistivity_at_300_K_m_K_per_kW": 4.1, "conductivity_at_300_K_with_part_of_the_scattering_W_per_m_K": {"the change of mass alone": 165, "the change of the bonds alone": 283}, "other_conductivities_W_per_m_K": {"across c, at 300 K": {"pure": 440, "with_defects": 159}, "along c, at 300 K": {"pure": 363, "with_defects": 145}, "at 200 K": {"pure": 888, "with_defects": 233}, "at 400 K": {"pure": 262, "with_defects": 118}, "at 600 K": {"pure": 151, "with_defects": 82.6}, "with boundaries that limit free paths to 20 nm, at 300 K": {"pure": 31.6, "with_defects": 24.9}, "with boundaries that limit free paths to 100 nm, at 300 K": {"pure": 92.0, "with_defects": 52.6}, "with boundaries that limit free paths to 1000 nm, at 300 K": {"pure": 230, "with_defects": 85.5}}, "below_which_half_of_the_heat_is_carried_by_relaxation_times_at_300_K": {"frequency_THz": {"pure": 4.9}, "free_path_nm": {"pure": 850}}, "mean_scattering_rates_of_phonons_at_300_K_per_ns": {"2 THz": {"by_the_defects": 1.1, "by_their_mass_alone": 0.74, "by_their_bonds_alone": 0.075, "in_the_pure_crystal": 2.2}, "3 THz": {"by_the_defects": 13, "by_their_mass_alone": 5.5, "by_their_bonds_alone": 0.41, "in_the_pure_crystal": 6.0}, "4 THz": {"by_the_defects": 380, "by_their_mass_alone": 36, "by_their_bonds_alone": 1.5, "in_the_pure_crystal": 5.8}, "6 THz": {"by_the_defects": 81, "by_their_mass_alone": 300, "by_their_bonds_alone": 22, "in_the_pure_crystal": 23}, "8 THz": {"by_the_defects": 70, "by_their_mass_alone": 75, "by_their_bonds_alone": 110, "in_the_pure_crystal": 35}, "12 THz": {"by_the_defects": 86, "by_their_mass_alone": 60, "by_their_bonds_alone": 61, "in_the_pure_crystal": 100}}}, "lowest_resonance": {"frequency_THz": 4.2}, "the_guest's_neighbours": [{"to": "3 C", "distance_Å": 1.97, "stretching_constant_eV_per_Å2": 10.4}, {"to": "1 C", "distance_Å": 1.99, "stretching_constant_eV_per_Å2": 10.2}], "Si's_neighbours_in_the_pure_crystal": [{"to": "4 C", "distance_Å": 1.89, "stretching_constant_eV_per_Å2": 10.1}], "principal_stiffnesses_against_moving_that_atom_alone_eV_per_Å2": {"Rh": [19.5, 19.5, 19.6], "Si in the pure crystal": [24.6, 25.3, 25.3]}}}, "agreement": "At 300 K, 1e20 of these defects per cm³ lower the mean conductivity by 61% in r²SCAN, 62% in HSE06 and 63% in PBEsol. So the methods agree closely on the added resistivity, whose largest value is 1.11 times the smallest. Beside that of the Si that it replaces, the guest's mean stiffness is 24% lower in r²SCAN, 22% lower in HSE06 and 22% lower in PBEsol. In every method the change of mass alone scatters more than that of the bonds. The lowest resonance is at 4.5 THz in r²SCAN, 4.5 THz in HSE06 and 4.2 THz in PBEsol.", "structure": {"host": {"cell_in_Å": {"r²SCAN": {"a": 3.076, "c": 10.071}, "HSE06": {"a": 3.069, "c": 10.048}, "PBEsol": {"a": 3.079, "c": 10.08}}, "sites_in_r²SCAN": [["Si", "2a", 0.0, 0.0, 0.0], ["Si", "2b", 0.3333, 0.6667, 0.25], ["C", "2a", 0.0, 0.0, 0.1874], ["C", "2b", 0.3333, 0.6667, 0.4381]], "starting_structure": "a calculated one from the Alexandria database"}, "the_guest's_place_in_r²SCAN_as_fractions_of_the_cell": [0.336, 0.669, 0.248], "nearby_atoms_in_r²SCAN_in_Å_from_the_guest_with_x_along_a_and_y_in_the_plane_of_a_and_b": [["Rh", 0.0, 0.0, 0.0], ["C", -0.01, -1.87, -0.65], ["C", -1.63, 0.93, -0.65], ["C", 1.62, 0.93, -0.65], ["C", 0.0, 0.0, 2.0], ["Si", 3.1, -0.02, 0.04], ["Si", 1.54, 0.88, -2.55], ["Si", 1.54, 2.7, 0.03], ["Si", -0.01, -1.79, -2.55], ["Si", -1.55, 0.88, -2.55], ["Si", -1.55, 2.69, 0.03], ["Si", 1.56, -2.69, 0.03], ["Si", -3.11, -0.02, 0.03], ["Si", -1.57, -2.69, 0.03], ["Si", 1.56, 0.9, 2.55], ["Si", -0.01, -1.81, 2.55], ["Si", -1.57, 0.9, 2.55]]}, "notes": {"on all the methods": ["These values are for this defect alone, spread at random, with no clusters or precipitates. The higher concentrations may be far more than the crystal can dissolve.", "A charged defect comes with free carriers or with other defects that balance its charge, and their own scattering is left out, as is any heat that carriers conduct. For a shallow dopant, the free carriers can scatter more than the dopant does.", "The charge's pull on the ions is included only within the supercell. In 16 tests in r²SCAN, carrying it on to 11 Å by Coulomb's law typically raised the added resistivity by about 10% (from −4 to +21%), so it's probably a little low here, unless other charges screen that pull. The rates at the lowest frequencies typically rose by half, and at most nearly threefold, while some others fell. In 56 more tests it moved the lowest resonance by over 10% in about a tenth, and at most by a factor of two.", "Spin–orbit coupling is left out.", "In r²SCAN, the added resistivity at 1e20 per cm³ changes by 3.5% without the finest mesh of wavevectors, by relaxation times, and by 1% if the second neighbours' own force constants come from the strain alone.", "In the small supercell, one k-point leaves a force of up to 0.24 eV/Å in r²SCAN on the structure that was relaxed with several. So the defect feels its periodic images strongly there, and the other methods' differences from r²SCAN are less sure.", "The pure crystal's own force constants and scattering rates were calculated once beforehand, in 392 core-hours, which the runs below leave out.", "VASP prints its BRMIX warning once in a charged cell's first, rough run, since that starts from neutral atoms' density. That one is harmless."]}, "run_times": ["r²SCAN relaxation in VASP, 2 runs (72 to 256 atoms): 264 to 1,215 s each on 32 vCPUs (AMD EPYC, Intel Xeon).", "r²SCAN relaxation in VASP (72 atoms): 76 s on 16 vCPUs (AMD EPYC).", "r²SCAN force constants in VASP (72 atoms): 1,119 s on 16 vCPUs (Intel Xeon).", "the change in the force constants, and the supercell's stability, 4 runs: 1 to 3 s each on 4 vCPUs (AMD EPYC, Intel Xeon).", "r²SCAN force constants in VASP, 3 runs (256 atoms): 1,465 to 3,012 s each on 32 vCPUs (AMD EPYC).", "the T-matrix, and the Boltzmann equation in phono3py, 3 runs: 260 to 377 s each on 16 vCPUs (AMD EPYC, Intel Xeon).", "the scattering's phase shifts, for any resonances, 3 runs: 79 to 82 s each on 16 vCPUs (AMD EPYC, Intel Xeon).", "HSE06 relaxation in VASP (72 atoms): 341 s on 16 vCPUs (AMD EPYC).", "HSE06 force constants in VASP (72 atoms): 1,223 s on 16 vCPUs (AMD EPYC).", "PBEsol relaxation in VASP (72 atoms): 52 s on 16 vCPUs (Intel Xeon).", "PBEsol force constants in VASP (72 atoms): 382 s on 16 vCPUs (AMD EPYC)."]}